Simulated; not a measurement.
{"formula": "Nb3TeI3Cl4", "space_group": "P3m1", "property": "one free layer's structure and bands, and the energy to peel it off the crystal", "method": {"name": "r²SCAN+rVV10, with HSE06 for the gap that is marked so", "program": "dft", "known_error": "In our tests its exfoliation energies lay within the wide scatter of measurements for three crystals and 35% under the one measurement for a fourth, the gaps of 11 monolayers were on average a fifth narrower than tunnelling spectra give on a substrate (which itself narrows them), and the ionisation energies of three dichalcogenides were within 0.15 eV of the usual values on a substrate, so that with the narrow gaps their affinities came out 0.4 to 0.6 eV too large, while wide-gap BN's ionisation energy was 1.5 eV too small. Those tests were all without HSE06."}, "notes": ["The layer is polar, so its ionisation energies and affinities are for its lower face and then its upper one, by the heights in its structure.", "The layer's other figures leave out spin–orbit coupling.", "The shortest contact between the crystal's layers is Te–Cl.", "The layer was relaxed with about 14 Å of vacuum between its images, keeping its symmetry, and wasn't tested for distortions or unstable vibrations. Its cell is converged to about 0.3% by its stress, with any steps made between relaxations in fixed cells.", "The space group and the ground state are the bulk crystal's, as are the sizes of the errors in the later notes, though their warnings about the method hold for the layer too."], "caution": "Some of these results are doubtful; see the notes after them.", "structure": {"free_layer": {"layer_group_in_its_standard_setting": "p3m1", "cell": {"a": 7.35, "b": 7.35, "gamma": 120.0}, "columns": ["element", "x", "y", "height_Å"], "atoms": [["Nb", 0.2656, 0.1328, -0.276], ["Nb", 0.8672, 0.1328, -0.276], ["Nb", 0.8672, 0.7344, -0.276], ["Te", 0.0, 0.0, 1.828], ["I", 0.0054, 0.5027, 1.3], ["I", 0.4973, 0.5027, 1.3], ["I", 0.4973, 0.9946, 1.3], ["Cl", 0.1594, 0.3189, -1.828], ["Cl", 0.1594, 0.8406, -1.828], ["Cl", 0.6811, 0.8406, -1.828], ["Cl", 0.6667, 0.3333, -1.496]], "relaxed_in": "r²SCAN+rVV10"}, "bulk_crystal": {"cell": {"a": 7.335, "c": 6.597}, "sites": [["Nb", "3d", 0.1333, 0.8667, 0], ["Te", "1a", 0, 0, 0.3164], ["I", "3d", 0.5024, 0.4976, 0.2416], ["Cl", "1b", "1/3", "2/3", 0.8132], ["Cl", "3d", 0.8387, 0.1613, 0.7667]], "relaxed_in": "r²SCAN+rVV10", "starting_structure": "a calculated one, made by putting other elements into a structure from the Materials Project or the Crystallography Open Database and relaxing it with the learned potential PET-OMat"}}, "values": {"exfoliation_energy_meV_per_Å2": 14.2, "exfoliation_energy_meV_per_atom": 60, "exfoliation_energy_from_a_better_stacking_meV_per_Å2": 14.9, "layer_band_gap_eV": 1.06, "layer_gap_is_direct": null, "layer_least_direct_gap_eV": 1.08, "layer_least_direct_gap_at": "M", "layer_band_gap_hse06_eV": 1.69, "layer_band_gap_with_spin_orbit_eV": 1.04, "layer_ionisation_energy_eV": [5.61, 5.46], "layer_electron_affinity_eV": [4.55, 4.4], "layer_step_in_vacuum_level_eV": 0.15, "layer_magnetic_order": "none", "layer_thickness_between_outermost_nuclei_Å": 3.66, "layer_strain_when_freed_percent": 0.2, "layer_spacing_in_the_crystal_Å": 6.6, "shortest_contact_between_layers_Å": 3.61}, "ground_state": {"method": "r²SCAN+rVV10", "program": "dft", "energy_above_hull_meV_per_atom": 47, "magnetic_order": "none"}, "notes_on_the_results": {"notes": ["By an estimate from runs of rigid layers, the crystal would gain 0.7 meV/Å² by sliding its layers to another stacking.", "The layer's gap comes out indirect, with its valence top at a point 0.6 of the way from Γ to K and its conduction bottom at M, but by under 0.1 eV, too little for the method to settle.", "In HSE06, by the DFT code, at the same positions and without spin–orbit coupling or a dipole correction, the layer's gap is 1.69 eV, direct or nearly so. The crystal's gap in HSE06 is 1.57 eV.", "In the DFT code's r²SCAN+rVV10, with no dipole correction, the layer's gap is 1.04 eV with spin–orbit coupling and 1.06 eV without.", "The remaining notes are on the crystal's structure and ground state.", "At its size, the gap in r²SCAN+rVV10 is typically 20 to 40% too narrow, by our tests, and can be under half the real one."]}, "run_times": {"this_property": ["r²SCAN+rVV10 single point, 6 runs (11 atoms): from 16 s (9 k-points, cell with vacuum) to 60 s (150 k-points) on 4 vCPUs (Intel Xeon), summing to 3.0 min.", "r²SCAN+rVV10 single point, 3 runs (11 atoms, 150 k-points): 10 to 30 s each on 16 vCPUs, summing to 50 s.", "r²SCAN+rVV10 relaxation in a fixed cell, 3 runs (11 atoms, 25 k-points, cell with vacuum): from 15 s (7 steps) to 21 s (5 steps) on 16 vCPUs (Intel Xeon), summing to 52 s.", "r²SCAN+rVV10 single point with band energies, 2 runs (11 atoms, 9 k-points, bands at 15 k-points, cell with vacuum): 34 to 48 s each on 4 vCPUs (Intel Xeon).", "r²SCAN+rVV10 single point with band energies, 2 runs (11 atoms, 9 k-points, bands at 21 k-points, cell with vacuum): 12 to 13 s each on 16 vCPUs (Intel Xeon).", "HSE06 single point with band energies (11 atoms, 36 k-points, bands at 1 k-point, cell with vacuum): 58 s on 32 vCPUs (Intel Xeon).", "HSE06 single point with band energies (11 atoms, 4×4×4 k-mesh, bands at 5 k-points): 1.7 min on 16 vCPUs (Intel Xeon).", "r²SCAN+rVV10+SOC single point with band energies (11 atoms, 9 k-points, bands at 10 k-points, cell with vacuum): 25 s on 16 vCPUs (Intel Xeon).", "Together these used 1.9 vCPU-hours."]}}